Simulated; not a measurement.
{"series": "The Σ9 (114)[1-10] symmetric tilt boundary in rock salt crystals", "what_changes": "the crystal", "about": "These values are gathered from the members' own records, and the series may have further members that aren't given here. A pair of members is compared in the methods that have both. The methods disagree on it if two put it in opposite orders, each by more than any stated margin, and it's otherwise too close to tell if one is within that margin. Signs are counted likewise. A percentage is null where the mean size is within the margin. Agreement between methods doesn't show that they're right.", "quantities": [{"quantity": "the boundary's energy, in J/m²"}, {"quantity": "the work of separation, in J/m²"}, {"quantity": "the excess volume, in Å³/Å²", "methods_and_checks": [{"for": ["HfN", "TaC", "TiN"], "about": "DFT at 0 K in the DFT code, on the lowest form that a search with potentials found, but for any that was set aside. r²SCAN relaxed it, and PBEsol and RPBE are single points, scaled to their own bulk volumes. The boundary has the crystal's own composition. The parted faces keep the boundary's repeat, or a small multiple of it, with no larger reconstruction, and may keep part of the boundary. A larger repeat or a further search may find a weaker cut. Our energies of conducting compounds' boundaries have no lab check, as we found no usable measurement."}, {"for": ["MgO"], "about": "DFT at 0 K in the DFT code, on the lowest form that a search with potentials found, but for any that was set aside. r²SCAN relaxed it, and HSE06 and PBEsol are single points, scaled to their own bulk volumes. The boundary has the crystal's own composition. The parted faces keep the boundary's repeat, or a small multiple of it, with no larger reconstruction, and may keep part of the boundary. A larger repeat or a further search may find a weaker cut. Too few measurements could be compared to pass or fail our energies of oxides' boundaries. The mean error of r²SCAN was 0.83 J/m² for 2 loosely measured polycrystals, MgO and Al₂O₃ (45% of their size). Two or three ordered boundaries stood for each."}, {"for": ["TiC", "ZrN"], "about": "DFT at 0 K in the DFT code, on the lowest form that a search with potentials found, but for any that was set aside. r²SCAN relaxed it, and PBEsol and RPBE are single points, scaled to their own bulk volumes. The boundary has the crystal's own composition. The parted faces keep the boundary's repeat, with no larger reconstruction, and may keep part of the boundary. A larger repeat or a further search may find a weaker cut. Our energies of conducting compounds' boundaries have no lab check, as we found no usable measurement."}], "members": [{"member": "HfN", "note": "With all its atoms free, an earlier cleaved cell's thin grains or its second boundary changed. So the half of this one around that boundary was held, which can leave the work a few per cent high. ", "r²SCAN": 0.92}, {"member": "MgO", "r²SCAN": 1.32}, {"member": "TaC", "r²SCAN": 0.37}, {"member": "TiC", "r²SCAN": 0.28}, {"member": "TiN", "r²SCAN": 1.12}, {"member": "ZrN", "r²SCAN": 0.77}]}]}